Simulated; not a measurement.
{"step": "Si• + H₂ → Si–H + H", "site": "a dangling bond on Si, backed by two C and one O", "place": "0.8 Å into the 3C-SiC from interface 2, 3C-SiC(001) under SiO₂", "stack": "SiO₂ on 3C-SiC(001)", "series": ["the step X• + H₂ → X–H + H (X is the site's own atom), at the dangling bonds in a stack of SiO₂ on 3C-SiC(001)"], "model": "The clean cell has 270 atoms and is 11.1 × 11.1 Å in the plane. It repeats 14 Å of 3C-SiC and 11 Å of amorphous SiO₂, with no vacuum. In the plane the 3C-SiC has r²SCAN's lattice constant (a = 4.357 Å). The film is one small, fully bonded network of about 2.2 g/cm³, which stands in for the glass. Interface 1 has 24 Si–O bonds to the film. Interface 2 has 25 Si–O bonds to the film. The cell is one of 48 networks that were annealed by switching bonds under a model of springs, with four H atoms on chosen sorts of site. The learned potential PET-MAD relaxed the lowest, and r²SCAN chose among eight for a low energy, a clean gap, a small field in the channel and a usual density. The cell was aged until 47 anneals and pushes with PET-MAD proposed nothing that r²SCAN put 0.01 eV lower. r²SCAN then relaxed its atoms and its period. A real interface has many local structures, and this is only one.", "method": "Plane-wave PAW DFT in our DFT code, with waves that fade out about a cutoff of 510 eV and end at 561, the one k-point (¼, ¼, ¼) and 0.01 eV of Gaussian smearing. A model of springs sketched routes for this step, with its possible partners and the sides from which they meet. PET-MAD and another learned potential followed those, and proposed 4 routes. The meta-GGA r²SCAN took a single point at each one's top, and relaxed the ends of each, with all atoms free in a fixed lattice. It ran a climbing-image nudged elastic band of five inner images on 3 of them, and the one with about the lowest top is given, with a preference for the named bonds and for low ends. The screened hybrid HSE06 then relaxed that route's ends and band again. The values in the double range-separated hybrid HISS and the long-range corrected hybrid LC-ωPBE are single points on HSE06's structures. The values in r²SCAN+rVV10 and the GGA RPBE are single points on r²SCAN's structures. The periodic images of each stage's fitted dipole are removed by this study's own model of layered dielectrics. Every functional's start, top and end were solved with a search for lower electronic states. This is one step at one site of one model, and another mechanism can be lower. The energies have no vibrations, tunnelling or temperature.", "known_errors": "Against 10 measured activation energies of H₂'s reaction with dangling bonds and of the H's loss, with zero-point terms, HSE06 was 0.35 eV off on average (16% of their size). That missed our marks, but beat predicting no change between like cases. The others' mean misses were: HISS 0.36 eV (17%), r²SCAN 0.39 eV (18%). At the Si and Ge of a channel, its barriers counted from H₂ in the gas were on average 0.33 eV too low (21%), and its energies to free an H atom 0.48 eV too high (18%). Some of the measured barriers count from H₂ dissolved in the oxide, which could move that first error by 0.1 eV (6%) either way. Those are all in Si, SiGe, SiC or SiO₂, and no other material's, passivant's or step's energy was checked. In 162 cases drawn at random, a wider search from another seed found a top over 0.1 eV lower in r²SCAN for 11, by up to 1.05 eV (65% of its barrier). In 124 cases, VASP's r²SCAN barrier on the same structures differed by 0.01 eV on average (0.9%). A site alone was relaxed once from the clean stack's structure, with no search for lower forms. ", "conventions": "The reaction energy is the end's less the start's. Each is this route's own local minimum, with the reactants or the products side by side, and their lowest form can lie well under it. Atoms keep their numbers in the clean stack, but for added ones and the site's own H, which follow those, and z runs across the layers. Each near atom is given in one periodic image, so a bond may cross the cell's edge. An IAO charge is an atom's charge in our DFT code's intrinsic atomic orbitals.", "bonds_in_HSE06": {"broken": ["H271–H272"], "formed": ["Si7–H271"]}, "barrier_eV": {"HSE06": 1.28, "HISS": 1.22, "LC-ωPBE": 1.26, "r²SCAN": 1.27, "r²SCAN+rVV10": 1.27, "RPBE": 1.57}, "reverse_barrier_eV": {"HSE06": 0.14, "HISS": 0.18, "LC-ωPBE": 0.21, "r²SCAN": 0.05, "r²SCAN+rVV10": 0.06, "RPBE": 0.12}, "reaction_energy_eV": {"HSE06": 1.14, "HISS": 1.04, "LC-ωPBE": 1.04, "r²SCAN": 1.22, "r²SCAN+rVV10": 1.21, "RPBE": 1.45}, "eV over the neutral dangling bond alone and H₂ in the gas": {"start": {"HSE06": 0.03, "HISS": 0.02, "LC-ωPBE": 0.05, "r²SCAN": -0.02, "r²SCAN+rVV10": -0.13, "RPBE": 0.15}, "top": {"HSE06": 1.31, "HISS": 1.24, "LC-ωPBE": 1.3, "r²SCAN": 1.24, "r²SCAN+rVV10": 1.14, "RPBE": 1.72}, "end": {"HSE06": 1.17, "HISS": 1.05, "LC-ωPBE": 1.09, "r²SCAN": 1.2, "r²SCAN+rVV10": 1.09, "RPBE": 1.6}}, "eV over the neutral passivated site alone and a free H atom": {"start": {"HSE06": -1.11, "HISS": -1.02, "LC-ωPBE": -1.01, "r²SCAN": -1.3, "r²SCAN+rVV10": -1.38, "RPBE": -1.35}, "top": {"HSE06": 0.16, "HISS": 0.2, "LC-ωPBE": 0.24, "r²SCAN": -0.03, "r²SCAN+rVV10": -0.11, "RPBE": 0.22}, "end": {"HSE06": 0.03, "HISS": 0.02, "LC-ωPBE": 0.03, "r²SCAN": -0.08, "r²SCAN+rVV10": -0.17, "RPBE": 0.11}}, "reaction_energy_between_the_separated_parts_eV": {"HSE06": 1.14, "HISS": 1.03, "LC-ωPBE": 1.06, "r²SCAN": 1.28, "r²SCAN+rVV10": 1.25, "RPBE": 1.49}, "agreement_of_the_functionals": {"spread_of_the_barrier": "0.35 eV, or 27% of HSE06's barrier", "all_give_the_reaction_energy_one_sign": true}, "paths": {"HSE06": {"distance_along_it_angstrom": [0.0, 1.01, 1.91, 3.91, 5.36, 7.29, 9.48], "uncorrected_energy_eV": [0.0, 0.0, 0.0, 0.06, 0.11, 1.28, 1.14], "lengths_angstrom": {"Si7–H271": [4.19, 3.62, 3.69, 3.23, 2.92, 1.48, 1.43], "H271–H272": [0.74, 0.74, 0.74, 0.74, 0.74, 1.4, 3.22]}}, "r²SCAN": {"distance_along_it_angstrom": [0.0, 1.1, 2.28, 3.74, 5.04, 6.06, 8.39], "uncorrected_energy_eV": [0.0, 0.01, 0.04, 0.1, 0.3, 1.27, 1.22], "lengths_angstrom": {"Si7–H271": [4.22, 3.55, 3.35, 2.98, 2.26, 1.47, 1.43], "H271–H272": [0.74, 0.74, 0.74, 0.74, 0.75, 1.5, 3.26]}}}, "hydrogen's_vibrations_in_r²SCAN": {"moving_atoms_with_all_others_held": ["H271", "H272"], "harmonic_modes_per_cm": {"start": [93, 132, 212, 264, 300, 4409], "top": ["436i", 165, 485, 632, 730, 2208], "end": [118, 149, 227, 644, 838, 2515], "H₂ in the gas": [4437]}, "zero_point_energy_to_add_eV": {"barrier": {"H": -0.074, "D": -0.052}, "top_over_H₂_in_the_gas": {"H": -0.01, "D": -0.01}, "reverse_barrier": {"H": -0.017, "D": -0.012}, "reaction_energy": {"H": -0.057, "D": -0.04}}}, "rates": {"about": "Estimates as (kT/h) exp(−barrier/kT), with any zero-point term above, and with no entropy or tunnelling. They are for atoms that already lie as at that end, so the supply of a reactant isn't in them. A barrier under 0.15 eV has none, nor has a path with no top between its ends, or an end that is held or that lies over a dip. The isotope ratio is from the harmonic partition functions of the modes above. An error of 0.1 eV is a factor of 18 at 125 °C, and of 6 at 400 °C.", "forward at 125 °C": {"log10_per_second": {"HSE06": -2.3, "HISS": -1.6, "LC-ωPBE": -2.1, "r²SCAN": -2.2, "r²SCAN+rVV10": -2.2, "RPBE": -6.0}, "spread_in_decades": 4.4, "rate_over_that_with_D_for_every_moving_H": 3.5}, "forward at 400 °C": {"log10_per_second": {"HSE06": 4.1, "HISS": 4.6, "LC-ωPBE": 4.3, "r²SCAN": 4.2, "r²SCAN+rVV10": 4.2, "RPBE": 1.9}, "spread_in_decades": 2.7, "rate_over_that_with_D_for_every_moving_H": 2.5}, "reverse at 125 °C": {"log10_per_second": {"HISS": 10.9, "LC-ωPBE": 10.5}, "spread_in_decades": 0.4, "rate_over_that_with_D_for_every_moving_H": 1.7}, "reverse at 400 °C": {"log10_per_second": {"HISS": 11.9, "LC-ωPBE": 11.7}, "spread_in_decades": 0.2, "rate_over_that_with_D_for_every_moving_H": 1.5}}, "electrons_in_HSE06": {"gap of 3C-SiC, eV": 2.22, "start": {"iao_charges": {"H271": -0.02, "H272": 0.02, "Si7": 1.0}, "hirshfeld_spins": {"Si7": 0.54}, "localised orbitals over the valence edge of 3C-SiC": [{"eV": 1.3, "spin": "up", "filling": 1.0, "largest_shares": {"Si7": 0.46, "O238": 0.09, "C21": 0.09, "C20": 0.09}}]}, "top": {"iao_charges": {"H271": -0.08, "H272": 0.0, "Si7": 1.12}, "hirshfeld_spins": {"H272": 0.62, "Si7": 0.12}, "localised orbitals over the valence edge of 3C-SiC": [{"eV": 0.23, "spin": "up", "filling": 1.0, "largest_shares": {"H272": 0.42, "H271": 0.18, "Si7": 0.09}}]}, "end": {"iao_charges": {"H271": -0.09, "H272": 0.01, "Si7": 1.12}, "hirshfeld_spins": {"H272": 0.86}, "localised orbitals over the valence edge of 3C-SiC": [{"eV": -1.37, "spin": "up", "filling": 1.0, "largest_shares": {"H272": 0.4}}]}}, "ends_in_HSE06": {"start": [{"atom": "H271", "bonds_angstrom": {"H272": 0.744}}, {"atom": "H272", "bonds_angstrom": {"H271": 0.744}}, {"atom": "Si7", "bonds_angstrom": {"O208": 1.656, "C20": 1.877, "C21": 1.88}, "bond_angles_degrees": [109.0, 109.3, 109.6]}], "end": [{"atom": "H271", "bonds_angstrom": {"Si7": 1.433}}, {"atom": "H272", "bonds_angstrom": {}}, {"atom": "Si7", "bonds_angstrom": {"H271": 1.433, "O208": 1.642, "C20": 1.877, "C21": 1.882}, "bond_angles_degrees": [101.5, 107.0, 111.2, 111.3, 112.7, 113.0]}]}, "near_atoms_in_HSE06_angstrom": {"start": {"H272": [-1.98, 0.56, -0.55], "H271": [-2.1, 0.28, -1.23], "O208": [-1.16, 1.18, 1.75], "Si7": [-0.37, -0.02, 2.57], "O238": [0.93, -2.08, 1.01], "Si188": [0.81, -2.58, -0.54], "O214": [-0.34, -0.93, -3.08], "O203": [3.08, 0.31, 1.77], "Si175": [-1.1, -2.33, -2.72], "Si12": [2.3, 1.5, 2.6], "C21": [0.97, 0.74, 3.65], "Si11": [1.46, -2.75, 2.41], "O242": [-2.16, -2.87, 1.81], "C20": [-1.59, -0.92, 3.67], "Si8": [-1.91, 2.36, 2.59], "O268": [-3.65, -0.69, 1.79], "O267": [-2.31, 3.4, -1.54], "Si6": [-2.9, -1.78, 2.69], "O262": [-2.7, -2.35, -2.87], "O231": [-4.54, 1.4, 1.06], "Si37": [1.8, -0.54, 4.7], "Si34": [0.16, 2.07, 4.67], "O200": [-4.14, 0.2, -3.08], "Si35": [-0.72, -2.24, 4.65], "Si32": [-2.44, 0.35, 4.73]}, "top, those over 0.1 Å from the start": {"H272": [0.0, 0.0, 0.0], "H271": [0.08, -0.56, 1.28], "O208": [-1.24, 1.28, 1.76], "Si7": [-0.43, 0.07, 2.52], "O238": [1.03, -2.2, 0.95], "Si188": [0.86, -2.66, -0.59], "O267": [-2.3, 3.27, -1.6]}, "end, those over 0.1 Å from the start": {"H272": [-2.0, 0.26, -0.8], "H271": [0.07, -0.72, 1.45], "O238": [1.09, -2.19, 0.92], "Si188": [0.89, -2.68, -0.61], "O267": [-2.29, 3.27, -1.6]}}, "other_routes_in_r²SCAN": ["It came to the given one's energies again.", "It came to the given one's energies again."], "run_times": ["r²SCAN relaxation in our DFT code (270 atoms): 36 s on 16 vCPUs (AMD EPYC).", "r²SCAN single point with a search for lower states in our DFT code, 5 runs (269 to 271 atoms): 91 to 345 s each on 16 vCPUs (AMD EPYC, Intel Xeon, Intel Xeon Platinum 8488C).", "sketches of the reaction's routes from a model of springs: 3 s on 2 vCPUs (AMD EPYC).", "searches for saddles and their ends with a learned potential, and not DFT (271 atoms): 44 s on one shared H100.", "r²SCAN single point in our DFT code, 4 runs (271 atoms): 58 to 172 s each on 16 vCPUs (AMD EPYC, Intel Xeon).", "r²SCAN relaxation of a reaction's end in our DFT code, 9 runs (269 to 271 atoms): 132 to 932 s each on 16 vCPUs (AMD EPYC, Intel Xeon).", "search of the reaction's routes with the learned potential PET-MAD (271 atoms): 1,090 s on 16 vCPUs (AMD EPYC).", "r²SCAN elastic band in our DFT code, 3 runs (271 atoms): 2,017 to 3,692 s each on 16 vCPUs (AMD EPYC, Intel Xeon).", "HSE06 relaxation in our DFT code (270 atoms): 219 s on 16 vCPUs (AMD EPYC).", "HSE06 single point with a search for lower states in our DFT code (270 atoms): 30 s on one H200.", "HSE06 relaxation of a reaction's end in our DFT code, 2 runs (271 atoms): 591 to 866 s each on 16 vCPUs (AMD EPYC, Intel Xeon 6975P-C).", "HSE06 elastic band in our DFT code (271 atoms): 268 s on one H100.", "HSE06 single point with a search for lower states in our DFT code, 4 runs (269 to 271 atoms): 30 to 33 s each on one H100.", "HSE06 relaxation of a reaction's end in our DFT code (269 atoms): 20 s on one H100.", "HISS single point with a search for lower states in our DFT code, 4 runs (269 to 271 atoms): 43 to 46 s each on one H100.", "HISS single point with a search for lower states in our DFT code (270 atoms): 49 s on one H200.", "RPBE single point with a search for lower states in our DFT code, 5 runs (269 to 271 atoms): 106 to 303 s each on 16 vCPUs (AMD EPYC, Intel Xeon).", "r²SCAN+rVV10 single point with a search for lower states in our DFT code, 5 runs (269 to 271 atoms): 84 to 673 s each on 16 vCPUs (AMD EPYC, Intel Xeon).", "LC-ωPBE single point with a search for lower states in our DFT code, 5 runs (269 to 271 atoms): 62 to 68 s each on one H100.", "r²SCAN displacements of hydrogen in our DFT code, 3 runs (271 atoms): 429 to 595 s each on 16 vCPUs (AMD EPYC)."]}